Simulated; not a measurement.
{"formula": "Ac4PtSe3", "space_group": "Cmmm", "property": "relaxed structure and formation energy", "method": {"name": "r²SCAN+rVV10", "program": "our DFT code", "known_error": "On compounds with a large volume per atom in our tests, it missed measured formation enthalpies by 0.06 eV per atom and volumes by 1.7% on average."}, "notes": ["A learned potential took the relaxation's first steps, and DFT finished it. No distortion of lower symmetry was looked for, except any that an order of spins or orbitals brings, so the crystal may be unstable against one.", "The values with spin–orbit coupling rest on a further run, with no atom moved. All the others leave it out. In our tests on six compounds, our DFT code and VASP differed by 0.01 eV per atom on average in the coupling's effect on the formation energy.", "The hull is built from a list of measured and predicted phases of these elements, in the same method. Most of those were relaxed by a learned potential and then loosely by DFT, which in a few left the potential's cell as it was.", "In our tests the cohesive energies of 22 transition metals missed by 0.4 eV per atom on average, and a compound carries its elements' errors in proportion.", "The states at the Fermi level are averaged over about 0.1 eV.", "A label such as Ac1 counts that element's sites, in the structure's order.", "The formation energy is relative to fcc Pt, fcc Ac and trigonal Se.", "Our list of phases has no other structure of this formula, so none was compared.", "Actinium has no stable isotope, so this crystal is radioactive."], "values": {"formation_energy_eV_per_atom": -1.922, "energy_above_hull_meV_per_atom": 14, "cohesive_energy_eV_per_atom": 5.62, "band_gap_eV": 0.0, "states_at_fermi_level_per_eV_per_atom": 0.62, "unenhanced_sommerfeld_coefficient_mJ_per_K2_per_mol_of_atoms": 1.46, "density_g_per_cm3": 8.79, "volume_Å3_per_atom": 31.64, "magnetic_order": "none", "formation_energy_with_spin_orbit_eV_per_atom": -1.907, "band_gap_with_spin_orbit_eV": 0.0, "states_at_fermi_level_with_spin_orbit_per_eV_per_atom": 0.63, "dimensions_of_bonding": 3, "is_polar": false, "nearest_neighbours_Å": {"Pt–Ac": 3.01, "Ac–Se": 3.14}, "neighbours": {"Pt": "6 Ac (4 at 3.01 and 2 at 3.19 Å) [octahedron]", "Ac1": "2 Pt at 3.01 Å and 4 Se (2 at 3.21 and 2 at 3.29 Å)", "Ac2": "5 Se (4 at 3.14 and 1 at 3.22 Å) and 1 Pt at 3.19 Å", "Se1": "6 Ac (2 at 3.22 and 4 at 3.29 Å)", "Se2": "6 Ac (4 at 3.14 and 2 at 3.21 Å)"}, "lowest_mixture_of_other_formulas": [{"formula": "Ac6PtSe5", "space_group": "C2/m", "share_of_atoms": 0.75, "formation_energy_eV_per_atom": -2.016, "structure_is_from": "Alexandria"}, {"formula": "Ac2PtSe", "space_group": "R-3m", "share_of_atoms": 0.25, "formation_energy_eV_per_atom": -1.696, "structure_is_from": "Alexandria"}], "energy_above_that_mixture_meV_per_atom": 14}, "structure": {"cell": {"a": 9.099, "b": 12.826, "c": 4.338}, "sites": [["Pt", "2a", 0, 0, 0], ["Ac", "4h", 0.2287, 0, 0.5], ["Ac", "4i", 0, 0.2489, 0], ["Se", "2b", 0.5, 0, 0], ["Se", "4f", 0.25, 0.25, 0.5]], "relaxed_in": "r²SCAN+rVV10", "before_relaxation": {"source": "a calculated one from the Alexandria database", "space_group": "Cmmm", "cell": {"a": 9.124, "b": 12.84, "c": 4.375}, "sites": [["Pt", "2a", 0, 0, 0], ["Ac", "4h", 0.231, 0, 0.5], ["Ac", "4i", 0, 0.2484, 0], ["Se", "2b", 0.5, 0, 0], ["Se", "4f", 0.25, 0.25, 0.5]]}}, "notes_on_the_results": {"notes": ["Through its 4 Se, Ac1 shares edges with 5 Ac, and corners with 10 Ac (Ac–Se–Ac 83 to 180°). Through its 5 Se, Ac2 shares edges with 8 Ac, and corners with 9 Ac (Ac–Se–Ac 87 to 180°). That count leaves out Pt.", "No lower state came from starting with parallel or opposed spins."]}, "run_times": {"relaxation_and_ground_state": ["The learned potential PET-MAD, first guess at the structure, which DFT may not use (8 atoms): 11 s on 4 vCPUs (Intel Xeon).", "Our DFT code, r²SCAN+rVV10 single point, 8 runs (8 atoms): from 40 s (128 k-points, light settings) to 2.5 min (120 k-points, spin-polarised, light settings) on 4 vCPUs (Intel Xeon), summing to 12 min.", "Our DFT code, r²SCAN+rVV10 single point, 4 runs (spin-polarised, light settings): from 93 s (16 atoms, 4×4×4 k-mesh) to 3.7 min (16 atoms, 64 k-points) on 16 vCPUs (Intel Xeon), summing to 11 min.", "Our DFT code, r²SCAN+rVV10 relaxation (8 atoms, 144 k-points, 9 steps): 95 s on 16 vCPUs (Intel Xeon).", "Our DFT code, r²SCAN+rVV10 single point with band energies (8 atoms, 180 k-points, bands at 164 k-points): 49 s on 16 vCPUs (Intel Xeon).", "Our DFT code, r²SCAN+rVV10 single point with density of states (8 atoms, 105 k-points, 840-point k-mesh for the density of states): 36 s on 16 vCPUs (Intel Xeon).", "Our DFT code, r²SCAN+rVV10+SOC single point with density of states (8 atoms, 105 k-points, 840-point k-mesh for the density of states): 6.5 min on 16 vCPUs (Intel Xeon).", "Together these used 6.2 vCPU-hours."]}}